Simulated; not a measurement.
{"formula": "SrMoO4", "space_group": "C2/m", "property": "effective masses", "method": {"name": "r²SCAN without spin–orbit coupling or phonons, as the bare bands' conductivity masses, averaged over each edge's carriers at 300 K", "program": "The DFT code and BoltzTraP2 26.3.1", "known_error": "We have no test on bands as narrow as its holes', whose masses depend strongly on the functional, and whose real carriers often hop as small polarons, while in our tests the electrons' masses of 12 semiconductors were 8% off HSE06's."}, "notes": ["A carrier's mass is the harmonic mean over directions.", "The distance to the next band is the least at one k-point, among the states within 0.1 eV of the edge.", "A density-of-states mass gives the effective density of states at 300 K, and can lie under the conductivity mass where a band isn't parabolic.", "Values are capped at 50 mₑ. A heavier mass is only rough, and the interpolation's noise can make it far too light.", "The remaining notes are on the crystal's structure and ground state.", "In a wide-gap oxide of Ti, V, Nb, Ta, Mo or W, the gap in r²SCAN is typically 0 to 15% below the measured edge of absorption, by our tests."], "values": {"electron_mass_mₑ": 2.2, "electron_masses_by_direction_mₑ": {"along b": 2.0, "along [10−1]": 2.3, "at 21° from [101]": 2.6}, "electron_density_of_states_mass_mₑ": 2.1, "effective_density_of_conduction_states_at_300_K_per_cm3": 7.6e+19, "conduction_bottom_at": "Γ", "distance_to_the_next_conduction_band_eV": 0.16, "hole_mass_mₑ": 20, "hole_masses_by_direction_mₑ": {"along b": 9.2, "along a": 26, "normal to the ab plane": "over 50"}, "hole_density_of_states_mass_mₑ": 14, "effective_density_of_valence_states_at_300_K_per_cm3": 1.4e+21, "valence_top_at": "Γ", "distance_to_the_next_valence_band_eV": 0.02}, "structure": {"cell": {"a": 11.4, "b": 10.529, "c": 7.698, "beta": 99.73}, "sites": [["Sr", "4g", 0, 0.1948, 0], ["Sr", "4i", 0.2219, 0, 0.3614], ["Mo", "4h", 0, 0.2468, 0.5], ["Mo", "4i", 0.266, 0, 0.8927], ["O", "4i", 0.146, 0, 0.0224], ["O", "4i", 0.2045, 0, 0.6688], ["O", "8j", 0.0502, 0.1551, 0.3308], ["O", "8j", 0.1171, 0.3418, 0.6035], ["O", "8j", 0.1485, 0.3631, 0.055]], "relaxed_in": "r²SCAN", "starting_structure": "a guess, made by putting other elements into another crystal's structure, and relaxing or resizing it with learned potentials"}, "ground_state": {"method": "r²SCAN", "program": "dft", "energy_above_hull_meV_per_atom": 100, "magnetic_order": "none"}, "notes_on_the_results": {"notes": ["Holes, whose edge lies at Γ: 9.23 mₑ along b, 25.8 along a and 180 normal to the ab plane, with a harmonic mean of 19.6. Their density-of-states mass, with all bands and valleys, is 14.3 mₑ. At the edge's own wavevector, the next band lies 0.13 eV lower. Among the states within 0.1 eV of the edge, that vertical distance falls to about 0.02 eV.", "The remaining notes are on the crystal's structure and ground state.", "The crystal lies 100 meV per atom above another structure of this formula, one from the Materials Project in space group I4_1/a."]}, "run_times": {"this_property": ["r²SCAN single point with band energies, 5 runs (24 atoms, 24 k-points): from 7 s (bands at 14 k-points) to 44 s (bands at 320 k-points) on 16 vCPUs (AMD EPYC), summing to 1.9 min.", "r²SCAN single point with band energies (24 atoms, 24 k-points, bands at 1 k-point): 6 s on 4 vCPUs (AMD EPYC).", "BoltzTraP2, band interpolation and Boltzmann transport (24 atoms, 19 bands, 219 irreducible k-points): 11 s on 4 vCPUs (AMD EPYC).", "Together these used 32 vCPU-minutes."]}}